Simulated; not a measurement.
{"series": "Knocking the modifier's own atom off bare Ge(100), with buckled dimers (p(2×2)), along the normal (2 in the cell, or 1.6 per nm²)", "what_changes": "the modifier, and with it the site", "about": "These values are gathered from the members' own records, and the series may have further members that aren't given here. A pair of members is compared in the methods that have both. The methods disagree on it if two put it in opposite orders, each by more than any stated margin, and it's otherwise too close to tell if one is within that margin. Signs are counted likewise. A percentage is null where the mean size is within the margin. Agreement between methods doesn't show that they're right.", "quantities": [{"quantity": "the least kick that takes it off, in eV", "methods_and_checks": ["Molecular dynamics in r²SCAN in VASP, on few k-points, with each threshold found to within 3%. Where surfaces are compared, each has one site, chosen for its few bonds to the host, and beside a foreign atom if any is. It needn't be the easiest site. A group's atoms all get the same velocity, and the threshold for a recoil of just one of them could be quite different. A sample was searched again in other functionals. Three thresholds in r²SCAN were checked against electron-beam damage. A threshold's largest part is the energy to free an atom, which was checked by 24 elements' cohesive energies, without zero-point or spin–orbit terms. In r²SCAN those are a mean of 0.36 eV (6%) off, and the differences between elements 0.51 eV (25%), of which 94% have the right sign. The three thresholds meet the marks that were set beforehand, but those differences miss theirs, of 20%, so a comparison between elemental solids is rough."], "members": [{"member": "added Br: Br from atom 73, with 1 bond to Ge", "r²SCAN": 3.77}, {"member": "added Cl: Cl from atom 73, with 1 bond to Ge", "r²SCAN": 3.92}, {"member": "added F: F from atom 72, with 1 bond to Ge", "r²SCAN": 5.06}, {"member": "added O: O from atom 73, with 2 bonds to Ge", "r²SCAN": 6.96}]}, {"quantity": "the frozen removal energy, in eV", "methods_and_checks": ["In VASP, on few k-points. The energy to take the kicked atoms far away with every atom frozen, theirs and the slab's, as single points on the r²SCAN structure. The slab and the free atoms are each neutral, and each the lowest that a few starting spins led to. The other methods start from r²SCAN's electronic states, and only rVV10 has long-range dispersion. Nothing relaxes, so it's more than a desorption energy. It can't be measured."], "members": [{"member": "added Br: Br from atom 73, with 1 bond to Ge", "r²SCAN": 3.29, "r²SCAN+rVV10": 3.41, "PBEsol": 3.45, "RPBE": 2.94, "HSE06": 3.23}, {"member": "added Cl: Cl from atom 73, with 1 bond to Ge", "r²SCAN": 3.61, "r²SCAN+rVV10": 3.7, "PBEsol": 3.86, "RPBE": 3.38, "HSE06": 3.62}, {"member": "added F: F from atom 72, with 1 bond to Ge", "r²SCAN": 4.8, "r²SCAN+rVV10": 4.83, "PBEsol": 5.16, "RPBE": 4.6, "HSE06": 4.66}, {"member": "added O: O from atom 73, with 2 bonds to Ge", "r²SCAN": 6.14, "r²SCAN+rVV10": 6.2, "PBEsol": 6.53, "RPBE": 5.69, "HSE06": 5.95}], "agreement": {"margin": 0.1, "all methods": {"on_each_member's_sign": {"agree": 4, "disagree": 0}, "on_each_pair's_order": {"agree": 6, "disagree": 0}}, "r²SCAN+rVV10 against r²SCAN": {"on_each_member's_sign": {"agree": 4, "disagree": 0}, "on_each_pair's_order": {"agree": 6, "disagree": 0}, "mean_difference": 0.075, "mean_absolute_difference_as_percent_of_the_mean_size": 1.7, "mean_absolute_difference_in_changes_between_members_as_percent_of_their_mean_size": 3.1}, "PBEsol against r²SCAN": {"on_each_member's_sign": {"agree": 4, "disagree": 0}, "on_each_pair's_order": {"agree": 6, "disagree": 0}, "mean_difference": 0.29, "mean_absolute_difference_as_percent_of_the_mean_size": 6.5, "mean_absolute_difference_in_changes_between_members_as_percent_of_their_mean_size": 8.2}, "RPBE against r²SCAN": {"on_each_member's_sign": {"agree": 4, "disagree": 0}, "on_each_pair's_order": {"agree": 6, "disagree": 0}, "mean_difference": -0.307, "mean_absolute_difference_as_percent_of_the_mean_size": 6.9, "mean_absolute_difference_in_changes_between_members_as_percent_of_their_mean_size": 8.9}, "HSE06 against r²SCAN": {"on_each_member's_sign": {"agree": 4, "disagree": 0}, "on_each_pair's_order": {"agree": 6, "disagree": 0}, "mean_difference": -0.095, "mean_absolute_difference_as_percent_of_the_mean_size": 2.2, "mean_absolute_difference_in_changes_between_members_as_percent_of_their_mean_size": 7.0}}}]}